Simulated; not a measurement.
{"formula": "NpBe13", "space_group": "Fm-3c", "property": "surface energy and work function", "of": {"face": "(1 0 0)", "terminations": ["Np, with 2 Be at 0.76 Å beneath it as cut", "2 Be, with 2 Be at 0.64 Å and 5 Be at 1.80 Å beneath it as cut"]}, "method": {"name": "r²SCAN on a slab", "program": "dft", "known_error": "In our r²SCAN tests on four faces of Fe and Ni, work functions were 0.25 to 1.0 eV too low, and Fe's mean surface energy matched measurement; other magnets' are untested."}, "notes": ["The slab was started in the crystal's magnetic order, and no other was tried at the face.", "Its f electrons can settle in other orbitals than the crystal's, which isn't checked directly. In our tests that moved a metal's surface energy by about 0.1 J/m², and made an oxide's far too high.", "The surface stress is rough: in our test on one face of a metal, it went from 0.8 to 1.9 N/m with the mesh and the thickness.", "The moments are sizes, for each element's outermost atoms, however deep those lie. Each is within a sphere whose radius is about 0.4 of its atom's shortest bond, so a change in that bond at the face changes the value by that alone.", "The cut breaks 45.8 Np–Be (3.00 to 3.02 Å) and 30.5 Be–Be (2.23 to 2.25 Å) bonds per nm², for the two new faces together.", "The slab's two sides differ, so its energy and stress are their means, and any pair of numbers is in the order of the terminations.", "The slab is bare and stoichiometric. A learned potential (PET-OMat) chose its cut and starting positions, from which r²SCAN relaxed it, with its middle held. A reconstruction may have been missed, and no other thickness was tried.", "The values leave out spin–orbit coupling.", "The remaining notes are on the crystal's structure and ground state.", "A partly filled 5f shell has several states in r²SCAN, and a calculation can end in one that is up to 0.1 eV per atom above the lowest, with another gap and another ranking of the magnetic orders. In our tests, r²SCAN's volumes for metals with moments on uranium, plutonium or americium ran from 6% too small to 15% too large.", "The ground state's moments on neptunium are the spins alone, without the orbital moments that spin–orbit coupling brings. The real moments on neptunium, and their order, may be quite different, and in many such metals they vanish.", "DFT can miss strong correlation in the 5f bands of neptunium, so the real states at the Fermi level may be quite different.", "r²SCAN can give a metal moments that are too large, or that the real one lacks, and can choose the wrong order."], "caution": "The crystal's structure or ground state is in some doubt; see the notes after the results.", "structure": {"cell": {"a": 10.242}, "sites": [["Np", "8a", 0.25, 0.25, 0.25], ["Be", "8b", 0, 0, 0], ["Be", "96i", 0, 0.1141, 0.1761]], "relaxed_in": "r²SCAN", "starting_structure": "a calculated one from the Materials Project", "slab": {"atoms": 168, "thickness_A": 15.4, "surface_cell": {"a": 7.23, "b": 14.51, "gamma": 90.0}}}, "values": {"mean_surface_energy_J_per_m2": 2.32, "work_function_eV": [2.36, 4.98], "mean_tensile_surface_stress_averaged_over_directions_N_per_m": 1.8, "outer_atoms_move_out_from_slab_middle_A": [{"Np": 0.0}, {"Be": -0.07}], "moment_within_spheres_of_topmost_atoms_μB": [{"Np": 3.86}, {"Np": 3.53}], "their_moment_within_spheres_in_the_crystal_μB": [{"Np": 3.54}, {"Np": 3.54}]}, "ground_state": {"method": "r²SCAN", "program": "dft", "energy_above_hull_meV_per_atom": 0, "magnetic_order": "antiferromagnetic"}, "notes_on_the_results": {"notes": ["Another cut of this face gives 2.27 J/m².", "The remaining notes are on the crystal's structure and ground state.", "A distortion to a lower symmetry strains the crystal by up to 0.3% and shifts atoms by up to 0.01 Å, which is averaged out in the structure that is given."]}, "run_times": {"this_property": ["The learned potential PET-OMat, first guess at the structure, which DFT may not use (56 atoms): 10 s on 4 vCPUs (AMD EPYC).", "The learned potential PET-OMat, screening and relaxations of candidate slabs, 5 runs: from 15 s (at most 96 atoms) to 3.0 min (at most 200 atoms, 1 face) on 16 vCPUs, summing to 7.8 min.", "r²SCAN relaxation in a fixed cell, with its SCF unconverged, 3 runs (168 atoms, spin-polarised, cell with vacuum): from 89 min (9 k-points) to 2.6 h (15 k-points) on 16 vCPUs (Intel Xeon), summing to 6.1 h.", "r²SCAN relaxation in a fixed cell, 3 runs (168 atoms, spin-polarised, cell with vacuum): from 2.0 h (9 k-points, 6 steps) to 3.7 h (15 k-points, 4 steps) on 32 vCPUs (AMD EPYC), summing to 8.8 h.", "r²SCAN relaxation in a fixed cell (56 atoms, 25 k-points, spin-polarised, cell with vacuum, 5 steps): 7.3 min on 16 vCPUs (Intel Xeon).", "r²SCAN single point, with its SCF unconverged, 3 runs (168 atoms, spin-polarised, cell with vacuum): from 53 min (25 k-points) to 2.0 h (32 k-points) on 32 vCPUs, summing to 4.4 h.", "r²SCAN single point, out of memory, 2 runs (168 atoms, spin-polarised, cell with vacuum): 3 s (32 k-points) and 12 s (25 k-points) on 32 vCPUs.", "r²SCAN single point, 2 runs (168 atoms, 32 k-points, spin-polarised, cell with vacuum): 2.1 to 4.7 h each on 32 vCPUs (Intel Xeon).", "r²SCAN single point, 3 runs (56 atoms, spin-polarised): from 15 min (64 k-points, cell with vacuum) to 30 min (384 k-points) on 16 vCPUs (Intel Xeon), summing to 65 min.", "Together these used 759 vCPU-hours.", "These runs were for 4 cuts of its faces together."]}}